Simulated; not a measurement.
{"formula": "SrCaRhZn", "space_group": "R3m", "property": "one free layer's structure and bands, and the energy to peel it off the crystal", "method": {"name": "r²SCAN+rVV10", "program": "dft", "known_error": "Layers with moments or a Hubbard U are all but untested against measurement, and in our tests of r²SCAN+rVV10 on others its exfoliation energies lay within the wide scatter of measurements for three crystals and 35% under the one measurement for a fourth, and of gapless layers only graphene has been compared, whose work function it put 0.3 eV too low."}, "notes": ["The layer is polar, so its work functions are for its lower face and then its upper one, by the heights in its structure.", "The layer's values leave out spin–orbit coupling.", "r²SCAN can give a metal moments that the real one lacks, so the layer's may be false, and so may the bands that it has with them.", "The layer was relaxed with about 14 Å of vacuum between its images, keeping its symmetry, and wasn't tested for distortions or unstable vibrations. Its cell is converged to about 0.3% by its stress, with any steps made between relaxations in fixed cells.", "The space group and the ground state are the bulk crystal's, as are the sizes of the errors in the later notes, though their warnings about the method hold for the layer too."], "caution": "Some of these results are doubtful; see the notes after them.", "values": {"exfoliation_energy_meV_per_Å2": 41.2, "exfoliation_energy_meV_per_atom": 163, "layer_band_gap_eV": 0.0, "layer_states_at_fermi_level_per_eV_per_atom": 0.42, "layer_work_function_eV": [2.94, 2.7], "layer_step_in_vacuum_level_eV": 0.24, "layer_magnetic_order": "ferromagnetic", "layer_net_moment_μB_per_formula_unit": 0.44, "layer_thickness_between_outermost_nuclei_Å": 3.72, "layer_strain_when_freed_percent": 0.8, "layer_spacing_in_the_crystal_Å": 7.49, "shortest_contact_between_layers_Å": 4.4}, "structure": {"free_layer": {"layer_group_in_its_standard_setting": "p3m1", "cell": {"a": 4.31, "b": 4.31, "gamma": 120.0}, "columns": ["element", "x", "y", "height_Å"], "atoms": [["Sr", 0.0, 0.0, -1.859], ["Ca", 0.0, 0.0, 1.859], ["Rh", 0.3333, 0.6667, 0.132], ["Zn", 0.6667, 0.3333, 0.146]], "relaxed_in": "r²SCAN+rVV10"}, "bulk_crystal": {"cell": {"a": 4.274, "c": 22.479}, "sites": [["Sr", "3a", 0, 0, 0], ["Ca", "3a", 0, 0, 0.1713], ["Rh", "3a", 0, 0, 0.424], ["Zn", "3a", 0, 0, 0.7586]], "relaxed_in": "r²SCAN+rVV10", "starting_structure": "a calculated one from the Alexandria database"}}, "ground_state": {"method": "r²SCAN+rVV10", "program": "dft", "energy_above_hull_meV_per_atom": 30, "magnetic_order": "none"}, "notes_on_the_results": {"notes": ["Those differ slightly, which adds to the error of any difference between the runs, and can by itself fail a check.", "Unlike the crystal, the free layer has moments, from a start with parallel spins, which alone was tried.", "The shortest contact between the crystal's layers is Sr–Ca, which may be partly a chemical bond, unlike those in the van der Waals crystals of our tests."]}, "run_times": {"this_property": ["r²SCAN+rVV10 single point, 3 runs (4 atoms, 1,521 k-points): 40 to 51 s each on 4 vCPUs (AMD EPYC), summing to 2.2 min.", "r²SCAN+rVV10 single point (4 atoms, 1,521 k-points): 24 s on 16 vCPUs (AMD EPYC).", "r²SCAN+rVV10 single point, 4 runs (4 atoms, 169 k-points, cell with vacuum): from 27 s to 87 s (spin-polarised) on 4 vCPUs (AMD EPYC), summing to 4.3 min.", "r²SCAN+rVV10 relaxation in a fixed cell, 3 runs (4 atoms, 169 k-points, spin-polarised, cell with vacuum): from 58 s to 68 s (both of those: 3 steps) on 16 vCPUs (AMD EPYC), summing to 3.1 min.", "r²SCAN+rVV10 single point with band energies (4 atoms, 169 k-points, bands at 111 k-points, spin-polarised, cell with vacuum): 44 s on 16 vCPUs (AMD EPYC).", "Together these used 94 vCPU-minutes."]}}